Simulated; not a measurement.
{"material": "amorphous Y₂O₃", "defect": "Cu in place of Y", "method": "These results are calculated by density functional theory, in the hybrid HSE06 unless a key names another functional. The film is modelled by 6 periodic cells, with no surface, which were chosen from 12 for a low energy and a wide gap. First the learned potential PET-MAD-S 1.6 quenched them from the melt at about 600 K/ps, with springs to keep hot anions from pairing. r²SCAN then aged each by keeping whichever of over 100 local disturbances lowered it, and r²SCAN+rVV10 relaxed it to zero stress. Plain r²SCAN then relaxed its atoms once more. Each site is a random Y atom of a cell. The film only relaxes about the defect, and isn't melted or annealed with it, so an impurity that was there during growth may be bonded otherwise. Our plane-wave PAW DFT code relaxed each charge at fixed volume and spin, first in r²SCAN (500 eV) from distorted starts and from the neighbouring charges' structures, and then in HSE06 (450 eV) from the best of those, at the k-point (¼, ¼, ¼), with Γ too for the band edges. Spin–orbit coupling and zero-point motion are left out. Charged cells have Kumagai and Oba's correction, and vertical levels that of Gake et al., both in our own code, with the film's dielectric constants from perturbation theory in r²SCAN, at Γ in one to three of its cells.", "known_error": "In our tests, mostly on vacancies, H and main-group guests in oxides and nitrides, a site's thermodynamic level in HSE06 moved by 0.05 eV in VASP at the same structures (root mean square), by 0.2 in a cell four times as large, and by 0.2 with 60% more starts, which moved a mean of six sites by 0.1. Most hardly moved, and a few by 1 eV or more. Those starts moved HSE06's vertical levels by 0.4 eV, and formation energies in both HSE06 and r²SCAN by 0.2, apart from two sites in Si₃N₄. Where we compared them, HSE06's gaps of such cells lay from about 1.5 eV under measured ones (SiO₂ and AlN) to about 1 over (Nb₂O₅), so whether a level near an edge is in a real film's gap isn't settled.", "check_against_measurements": "In HSE06, eleven vertical levels in amorphous oxides were 0.9 eV from measured absorption, photoemission and detrapping energies (root mean square), which misses our bar of 0.6, though an absorption also has the attraction that these leave out. The error in a change was 1.2 eV, against 2.1 for predicting none. HSE06's thermodynamic levels in two silicate glasses failed against redox potentials in melts: under 80% of pairs were in order, and changes were worse than predicting none. A melt compensates each charge and these cells don't, and the errors follow the defect's charge, by about 1 eV for each unit.", "definitions": "A level is the Fermi level at which two relaxed charges are equal in energy, whatever barrier lies between them. A vertical level keeps the atoms of its first charge, and has no attraction between electron and hole. Each method's edges are its own highest filled and lowest empty levels of the same cell with nothing added. They can be tail states, and they and the film's own traps can lie on the miscoordinated atoms that a fast quench leaves. U is the level at which a charge gains an electron less that at which it loses one. It is given only at sites where every carrier is on or beside the defect, and the spin on the Cu changes in both steps with no bond between anions made or broken, so its mean needn't be the difference of the mean levels. A carrier counts as spread if under about half of it lies in a sphere of 15 atoms' volume. So small a cell can't hold a shallow, hydrogen-like state. A state with no unpaired electron is spin-restricted. Each method has its own state of each charge, which is the lowest that it found, except that one with a spread carrier has to be 0.7 eV lower to count, and one with a carrier trapped elsewhere 0.5 eV. Charges that weren't tried can be lower, as the film itself can trap further carriers. A bond is any contact within 0.45 Å of the covalent radii's sum that no third atom bridges at over 80°. Formation energies have the Fermi level at the method's own valence edge, and exchange atoms with fcc Cu and hcp Y. They leave out what the glass itself gained, where undoing the defect shows a gain. If the Cu held all the change, its formal valence would be the charge plus 3. An atom's spin or share is that in its Voronoi cell.", "charges_tried": ["+1", "0", "−1", "−2"], "site": "2 of 6", "place_angstrom": [1.27, 5.49, 8.82], "bonds_of_the_Y_that_was_there_in_r2scan": "O at 2.27, O at 2.29, O at 2.30, O at 2.35, O at 2.35, O at 2.41, O at 2.65 Å", "the_host_cells_atoms_by_number_of_bonds_in_r2scan": {"O": {"3": 4, "4": 47, "5": 11, "6": 1}, "Y": {"5": 3, "6": 27, "7": 12}}, "structure_before_relaxing_made_from_the_r2scan_host": {"lattice_angstrom": [[11.455, 0.092, 0.089], [0.092, 11.572, -0.126], [0.09, -0.124, 11.455]], "positions_angstrom": {"O1": [4.15, 7.59, 1.45], "O2": [3.32, 0.15, 6.39], "O3": [8.5, 4.75, 6.51], "O4": [3.83, 10.41, 1.2], "O5": [8.92, -0.12, 9.25], "O6": [6.04, 8.79, 7.03], "O7": [9.26, 0.54, 0.74], "O8": [3.21, 8.21, 4.24], "O9": [7.37, 13.41, 3.68], "O10": [1.26, 9.61, 11.35], "O11": [6.5, 11.57, 6.21], "O12": [5.16, 11.05, 3.72], "O13": [8.3, 5.73, 9.24], "O14": [3.01, 2.7, 5.67], "O15": [9.29, 10.28, 6.3], "O16": [1.17, 6.9, 1.52], "O17": [6.45, 7.54, 3.89], "O18": [9.6, 9.3, 11.13], "O19": [0.4, 8.62, 5.49], "O20": [8.01, 2.88, 9.54], "O21": [9.29, 7.41, 6.0], "O22": [3.98, 9.68, 9.86], "O23": [5.86, 2.96, 6.08], "O24": [5.26, 3.22, 8.71], "O25": [3.63, 4.9, 2.21], "O26": [6.92, 2.19, 1.05], "O27": [11.32, 3.53, 6.54], "O28": [2.97, 9.13, 7.36], "O29": [8.6, 8.38, 8.49], "O30": [8.04, 9.95, 3.77], "O31": [5.69, 5.8, 7.68], "O32": [11.65, 6.33, 7.05], "O33": [6.07, 7.44, 9.97], "O34": [3.59, 5.32, 4.93], "O35": [9.76, 6.69, 3.42], "O36": [2.46, 3.6, 8.33], "O37": [0.7, 0.8, 0.2], "O38": [7.3, 8.3, 1.05], "O39": [4.67, 4.47, 11.12], "O40": [4.44, 2.32, 3.11], "O41": [-0.59, 4.27, 9.55], "O42": [10.25, 3.59, 0.99], "O43": [6.17, 0.18, 9.04], "O44": [7.22, 5.12, 11.94], "O45": [0.8, 5.19, 4.1], "O46": [1.7, 10.59, 3.31], "O47": [2.89, 6.92, 9.91], "O48": [2.9, 0.8, 9.14], "O49": [0.15, 7.43, 9.55], "O50": [6.61, 10.89, 0.46], "O51": [6.46, 4.93, 3.2], "O52": [9.55, 3.8, 3.85], "O53": [9.9, 0.8, 3.59], "O54": [0.5, 0.48, 5.97], "O55": [8.9, 1.73, 6.65], "O56": [0.16, 10.06, 8.44], "O57": [1.88, 4.11, 11.0], "O58": [9.65, 6.49, 0.62], "O59": [10.59, 9.57, 2.28], "O60": [4.03, 1.57, 0.29], "O61": [0.95, 2.18, 3.07], "O62": [2.92, 6.2, 7.37], "O63": [-0.2, 1.56, 8.88], "Y64": [9.75, 3.48, 7.99], "Y65": [6.03, 9.42, 4.78], "Y66": [4.6, 6.49, 3.45], "Y67": [7.4, 3.78, 4.8], "Y68": [0.33, 2.67, 10.79], "Y69": [7.76, 6.56, 2.3], "Y70": [6.23, 4.97, 9.73], "Y71": [1.9, -1.37, 5.56], "Y72": [1.86, 8.81, 9.34], "Y73": [5.47, 3.79, 1.54], "Y74": [7.63, 10.21, 7.83], "Y75": [5.14, 0.53, 1.92], "Y76": [10.67, 8.26, 7.6], "Y77": [8.28, 7.58, 10.51], "Y78": [7.5, 0.82, 10.76], "Y79": [4.35, 10.89, 8.0], "Y80": [6.79, 1.95, 7.79], "Y81": [10.51, 11.75, 7.42], "Y82": [4.1, 4.32, 6.89], "Y83": [-0.35, 5.28, 2.22], "Y84": [9.95, 8.81, 4.38], "Y85": [8.99, 4.65, -0.48], "Y86": [1.83, 1.78, 7.3], "Y87": [1.93, 6.74, 5.53], "Y88": [11.24, 8.05, 11.92], "Y89": [11.06, 2.31, 4.8], "Y90": [4.47, 7.55, 8.27], "Y91": [2.95, 5.94, 0.39], "Y92": [11.67, 0.2, 2.39], "Y93": [2.51, 8.91, 2.22], "Y94": [10.78, 11.05, 10.46], "Y95": [3.64, 2.83, 10.08], "Y96": [8.29, 11.86, 4.87], "Y97": [7.64, 6.74, 7.28], "Y98": [2.63, 3.6, 3.69], "Y99": [5.28, 8.99, 0.15], "Y100": [8.83, 2.24, 2.2], "Y101": [10.34, 5.51, 5.44], "Y102": [4.73, 1.3, 5.06], "Y103": [2.81, -0.21, 11.18], "Y104": [8.48, 10.14, 1.53], "Cu105": [1.27, 5.49, 8.82]}}, "gap_in_hse06_ev": 5.22, "gap_in_r2scan_ev": 4.22, "levels": [{"charges": "+1/0", "above_valence_edge_in_hse06_ev": 0.94, "below_conduction_edge_in_hse06_ev": 4.28, "above_valence_edge_in_r2scan_ev": 0.23, "notes_on_hse06": ["Here a carrier lies mainly on the film's atoms beyond the defect's first neighbours at charge +1, in a trap that the film has anyway or that the defect made."]}, {"charges": "0/−1", "above_valence_edge_in_hse06_ev": 1.31, "below_conduction_edge_in_hse06_ev": 3.91, "above_valence_edge_in_r2scan_ev": 1.04}, {"charges": "−1/−2", "above_valence_edge_in_hse06_ev": 2.69, "below_conduction_edge_in_hse06_ev": 2.54, "above_valence_edge_in_r2scan_ev": 1.96}], "vertical_levels": [{"from_charge": "0", "to_charge": "−1", "above_valence_edge_in_hse06_ev": 2.56, "below_conduction_edge_in_hse06_ev": 2.66}, {"from_charge": "−1", "to_charge": "0", "above_valence_edge_in_hse06_ev": 0.18, "below_conduction_edge_in_hse06_ev": 5.04}, {"from_charge": "−1", "to_charge": "−2", "above_valence_edge_in_hse06_ev": 4.94, "below_conduction_edge_in_hse06_ev": 0.29}, {"from_charge": "−2", "to_charge": "−1", "above_valence_edge_in_hse06_ev": 1.31, "below_conduction_edge_in_hse06_ev": 3.91}], "u_by_charge_in_hse06_ev": {"−1": 1.38}, "gained_by_the_glass_itself_in_r2scan_ev": 0.02, "states_in_hse06": [{"charge": "+1", "unpaired_electrons": 1, "carriers": "some trapped elsewhere in the film", "lowest_of_the_charges_tried_at_fermi_levels": "below 0.94 eV", "formation_energy_in_r2scan_ev": 9.15, "correction_included_in_hse06_ev": -0.02, "bonds_of_the_added_Cu": "O at 1.83, O at 1.83, O at 1.86, O at 1.90 Å", "atoms_with_most_spin": [{"atom": "O49", "spin": 0.87, "from_the_added_atom_angstrom": 3.6, "bonds": "Y at 2.31, Y at 2.38, Y at 2.46 Å"}, {"atom": "O56", "spin": 0.1, "from_the_added_atom_angstrom": 5.3, "bonds": "Y at 2.22, Y at 2.33, Y at 2.34, Y at 2.40 Å"}], "other_minima": [{"uncorrected_energy_over_this_in_hse06_ev": 0.71, "unpaired_electrons": 1}, {"uncorrected_energy_over_this_in_hse06_ev": 0.8, "unpaired_electrons": 3}, {"uncorrected_energy_over_this_in_hse06_ev": 0.9, "unpaired_electrons": 3}, {"uncorrected_energy_over_this_in_hse06_ev": 0.91, "unpaired_electrons": 1, "carriers": "on or beside the defect"}, {"uncorrected_energy_over_this_in_hse06_ev": 1.0, "unpaired_electrons": 3, "carriers": "on or beside the defect"}], "unpaired_electrons_tried_in_either_method": [1, 3], "starts": {"HSE06": 7, "r²SCAN": 22}, "largest_force_ev_per_angstrom": 0.026, "relaxed_positions_of_atoms_that_moved_over_0.15_angstrom": {"O3": [8.38, 4.9, 6.35], "O4": [3.82, 10.24, 1.07], "O8": [3.1, 8.1, 4.19], "O10": [1.24, 9.53, 11.22], "O12": [5.02, 10.94, 3.81], "O13": [8.33, 5.65, 9.08], "O20": [7.84, 2.96, 9.41], "O21": [9.2, 7.52, 5.94], "O26": [7.45, 2.85, 0.76], "O27": [11.45, 3.6, 6.9], "O28": [2.96, 8.98, 7.3], "O31": [5.6, 5.8, 7.55], "O32": [11.53, 6.21, 6.97], "O33": [6.17, 7.47, 9.69], "O37": [0.79, 0.75, 0.36], "O38": [7.17, 8.45, 0.91], "O41": [-0.89, 3.96, 9.73], "O42": [10.34, 3.64, 1.13], "O44": [7.2, 5.6, 11.67], "O47": [3.37, 7.15, 10.14], "O48": [3.08, 0.8, 9.13], "O49": [-0.09, 7.52, 9.59], "O50": [6.74, 11.33, 0.69], "O53": [10.01, 0.89, 3.76], "O56": [0.15, 9.89, 8.46], "O57": [2.0, 3.83, 11.23], "O61": [0.97, 2.17, 3.25], "O62": [2.58, 6.03, 7.46], "O63": [0.13, 1.19, 9.1], "Y64": [9.47, 3.83, 8.05], "Y69": [7.68, 6.7, 2.18], "Y72": [1.91, 8.63, 9.31], "Y73": [5.44, 3.64, 1.55], "Y75": [4.95, 0.3, 1.98], "Y78": [7.59, 0.97, 10.79], "Y85": [8.83, 4.48, -0.29], "Y86": [1.9, 1.6, 7.39], "Y88": [11.17, 8.12, 12.07], "Y89": [11.1, 2.43, 4.97], "Y92": [11.73, 0.27, 2.53], "Y99": [5.03, 8.63, -0.08], "Y100": [8.97, 2.27, 2.25], "Y101": [10.15, 5.66, 5.25], "Cu105": [1.18, 4.81, 7.53]}}, {"charge": "0", "unpaired_electrons": 0, "carriers": "on or beside the defect", "lowest_of_the_charges_tried_at_fermi_levels": "above 0.94 eV and below 1.31 eV", "formation_energy_in_r2scan_ev": 9.38, "bonds_of_the_added_Cu": "O at 1.82, O at 1.83, O at 1.87, O at 1.90 Å", "other_minima": [{"uncorrected_energy_over_this_in_hse06_ev": 0.21, "unpaired_electrons": 2, "carriers": "some trapped elsewhere in the film"}, {"uncorrected_energy_over_this_in_hse06_ev": 0.46, "unpaired_electrons": 2}], "unpaired_electrons_tried_in_either_method": [0, 2], "starts": {"HSE06": 4, "r²SCAN": 23}, "largest_force_ev_per_angstrom": 0.016, "relaxed_positions_of_atoms_that_moved_over_0.15_angstrom": {"O1": [4.06, 7.46, 1.48], "O3": [8.38, 4.91, 6.36], "O4": [3.83, 10.23, 1.07], "O7": [9.42, 0.62, 0.76], "O8": [3.07, 8.09, 4.16], "O10": [1.3, 9.55, 11.2], "O12": [5.04, 10.95, 3.81], "O13": [8.34, 5.66, 9.1], "O20": [7.82, 2.97, 9.4], "O26": [7.47, 2.86, 0.76], "O27": [11.46, 3.59, 6.9], "O28": [3.0, 8.97, 7.26], "O31": [5.61, 5.8, 7.54], "O32": [11.55, 6.18, 6.95], "O33": [6.19, 7.47, 9.67], "O37": [0.82, 0.74, 0.34], "O38": [7.16, 8.47, 0.92], "O41": [-0.91, 3.93, 9.75], "O42": [10.33, 3.68, 1.15], "O44": [7.18, 5.61, 11.68], "O47": [3.43, 7.15, 10.15], "O48": [3.09, 0.79, 9.12], "O50": [6.81, 11.38, 0.73], "O51": [6.46, 4.96, 3.05], "O53": [10.0, 0.9, 3.76], "O55": [8.92, 1.88, 6.69], "O57": [2.01, 3.81, 11.21], "O60": [4.17, 1.52, 0.28], "O61": [0.96, 2.17, 3.23], "O62": [2.6, 6.02, 7.46], "O63": [0.13, 1.22, 9.09], "Y64": [9.47, 3.82, 8.06], "Y69": [7.67, 6.72, 2.19], "Y72": [1.88, 8.6, 9.29], "Y73": [5.44, 3.64, 1.55], "Y75": [4.97, 0.29, 1.97], "Y78": [7.62, 0.97, 10.78], "Y85": [8.82, 4.5, -0.28], "Y86": [1.89, 1.61, 7.39], "Y89": [11.11, 2.43, 4.96], "Y91": [2.91, 5.8, 0.32], "Y99": [5.0, 8.61, -0.09], "Y100": [8.98, 2.28, 2.25], "Y101": [10.15, 5.66, 5.28], "Cu105": [1.19, 4.8, 7.53]}}, {"charge": "−1", "unpaired_electrons": 1, "carriers": "on or beside the defect", "lowest_of_the_charges_tried_at_fermi_levels": "above 1.31 eV and below 2.69 eV", "formation_energy_in_r2scan_ev": 10.42, "correction_included_in_hse06_ev": 0.19, "bonds_of_the_added_Cu": "O at 1.90, O at 1.91, O at 2.07, O at 2.08 Å", "atoms_with_most_spin": [{"atom": "Cu105", "spin": 0.7}], "other_minima": [{"uncorrected_energy_over_this_in_hse06_ev": 0.11, "unpaired_electrons": 1}], "unpaired_electrons_tried_in_either_method": [1], "starts": {"HSE06": 2, "r²SCAN": 15}, "largest_force_ev_per_angstrom": 0.014, "relaxed_positions_of_atoms_that_moved_over_0.15_angstrom": {"O1": [4.06, 7.45, 1.49], "O3": [8.4, 4.9, 6.37], "O4": [3.83, 10.22, 1.09], "O7": [9.42, 0.62, 0.74], "O8": [3.1, 8.09, 4.18], "O10": [1.3, 9.56, 11.19], "O12": [5.04, 10.95, 3.82], "O13": [8.35, 5.65, 9.11], "O20": [7.87, 2.94, 9.4], "O26": [7.47, 2.86, 0.75], "O27": [11.37, 3.57, 6.79], "O32": [11.55, 6.28, 6.95], "O33": [6.19, 7.46, 9.68], "O37": [0.81, 0.75, 0.33], "O38": [7.17, 8.46, 0.92], "O41": [-0.87, 3.97, 9.73], "O42": [10.34, 3.67, 1.13], "O44": [7.2, 5.61, 11.68], "O47": [3.43, 7.16, 10.17], "O48": [3.07, 0.78, 9.14], "O50": [6.81, 11.38, 0.75], "O53": [9.97, 0.87, 3.72], "O57": [2.02, 3.81, 11.25], "O60": [4.18, 1.51, 0.29], "O61": [0.96, 2.16, 3.23], "O62": [2.78, 6.13, 7.44], "O63": [0.09, 1.25, 9.07], "Y64": [9.51, 3.79, 8.03], "Y69": [7.68, 6.71, 2.19], "Y72": [1.89, 8.61, 9.28], "Y73": [5.43, 3.62, 1.55], "Y75": [4.98, 0.28, 1.98], "Y78": [7.62, 0.97, 10.78], "Y85": [8.84, 4.5, -0.31], "Y86": [1.88, 1.65, 7.4], "Y89": [11.08, 2.41, 4.95], "Y91": [2.91, 5.8, 0.34], "Y94": [10.93, 11.05, 10.46], "Y99": [4.99, 8.59, -0.1], "Y100": [8.97, 2.28, 2.24], "Y101": [10.2, 5.65, 5.32], "Cu105": [1.18, 4.84, 7.65]}}, {"charge": "−2", "unpaired_electrons": 0, "carriers": "on or beside the defect", "lowest_of_the_charges_tried_at_fermi_levels": "above 2.69 eV", "formation_energy_in_r2scan_ev": 12.38, "correction_included_in_hse06_ev": 0.54, "bonds_of_the_added_Cu": "O at 1.85, O at 1.86 Å", "unpaired_electrons_tried_in_either_method": [0, 2], "starts": {"HSE06": 1, "r²SCAN": 14}, "largest_force_ev_per_angstrom": 0.043, "relaxed_positions_of_atoms_that_moved_over_0.15_angstrom": {"O1": [3.95, 7.5, 1.47], "O2": [3.27, 0.44, 6.29], "O4": [3.78, 10.21, 0.87], "O5": [9.1, -0.2, 9.3], "O6": [6.59, 8.64, 6.88], "O8": [2.91, 8.2, 4.04], "O10": [1.3, 9.38, 11.42], "O12": [4.94, 11.07, 3.74], "O13": [7.96, 5.66, 9.33], "O14": [3.1, 2.88, 5.55], "O16": [1.04, 6.71, 1.42], "O17": [6.23, 7.68, 3.79], "O18": [9.5, 9.25, 11.27], "O19": [0.46, 8.79, 5.51], "O20": [8.2, 2.65, 9.42], "O21": [9.42, 7.41, 6.08], "O22": [3.84, 9.69, 9.37], "O24": [5.35, 3.38, 8.73], "O26": [7.34, 2.78, 0.72], "O28": [4.15, 9.52, 6.34], "O29": [8.82, 8.32, 8.58], "O31": [5.54, 6.0, 7.59], "O33": [6.24, 7.84, 9.68], "O34": [3.55, 5.58, 5.16], "O35": [9.61, 6.72, 3.47], "O36": [2.62, 3.75, 8.25], "O37": [0.66, 0.67, 0.07], "O38": [7.09, 8.46, 0.98], "O39": [4.62, 4.32, 11.24], "O40": [4.4, 2.3, 2.95], "O41": [-0.94, 4.15, 9.75], "O43": [6.33, 0.23, 9.02], "O44": [6.92, 5.56, 11.87], "O46": [1.83, 10.7, 3.1], "O47": [3.7, 6.93, 10.21], "O48": [2.93, 0.92, 8.98], "O49": [0.03, 7.45, 9.74], "O50": [6.74, 11.36, 0.77], "O56": [0.36, 10.01, 8.51], "O57": [1.94, 3.75, 11.19], "O58": [9.45, 6.43, 0.71], "O60": [3.93, 1.34, 0.11], "O62": [2.52, 7.58, 7.51], "O63": [-0.06, 1.69, 8.67], "Y64": [9.89, 3.4, 8.02], "Y65": [5.91, 9.49, 4.88], "Y66": [4.43, 6.6, 3.47], "Y69": [7.6, 6.73, 2.29], "Y70": [5.77, 5.46, 9.81], "Y71": [2.16, -1.29, 5.3], "Y72": [1.98, 8.23, 9.48], "Y74": [7.8, 10.14, 7.91], "Y75": [4.8, 0.33, 1.85], "Y76": [10.85, 8.17, 7.7], "Y78": [7.67, 0.88, 10.76], "Y79": [4.48, 11.19, 7.79], "Y81": [10.71, 11.66, 7.44], "Y82": [4.26, 4.32, 6.85], "Y83": [-0.58, 5.23, 2.21], "Y85": [8.6, 4.45, -0.43], "Y86": [1.83, 1.92, 7.19], "Y87": [1.84, 6.9, 5.54], "Y88": [11.11, 7.92, 11.96], "Y90": [4.66, 7.98, 7.9], "Y91": [2.82, 5.72, 0.43], "Y93": [2.32, 8.88, 2.01], "Y94": [10.83, 10.79, 10.5], "Y98": [2.48, 3.65, 3.67], "Y99": [5.03, 8.64, -0.02], "Y102": [4.77, 1.42, 4.94], "Y103": [2.7, -0.33, 10.85], "Cu105": [1.31, 4.98, 7.82]}}]}